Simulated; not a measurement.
{"formula": "Pd(IO3)2", "space_group": "Pbca", "property": "an insulator's band gap by Slater's half-occupation idea, a semilocal stand-in for GW", "method": {"name": "the DFT-1/2 method, starting from the crystal as relaxed in r²SCAN+rVV10", "program": "VASP 6.6.1; Quantum ESPRESSO 7.5 for the free atoms' tabulated potentials", "run_in": "PBEsol-1/2", "in_general": "Ferreira, Marques and Teles's method (2008) adds to PBEsol the change in an atom's potential on losing half an electron, cut off to give the widest gap. It is self-consistent, without spin–orbit coupling. Against Tran and Blaha's measured gaps (2017), ours average 0.3 eV too wide for 32 semiconductors (at worst 1.0), and too narrow for five wide-gap oxides (0.5), seven wide-gap halides (1.0), and copper(I) oxide and halides (0.9). Quantum ESPRESSO's atomic code gives that change in the potential, and VASP the levels. Our own scripts trim the change, add it to the PAW data, choose the shells and radii, and find the band edges.", "caveats": ["Its base functional and its rule for d shells were kept here partly because the alternatives overshot measured gaps further, and this crystal may have been among those compared."]}, "notes": ["In plain PBEsol, the valence top's projection on the atoms' orbitals is 67% Pd d and 30% O p. Half an electron was taken from each of Pd 4d and O 2p."], "caution": "Some of these results are doubtful; see the notes after them.", "values": {"band_gap_in_PBEsol-1/2_in_eV": 1.35, "excess_of_the_least_direct_gap_over_the_band_gap_in_PBEsol-1/2_in_eV": 0.1}, "structure": {"cell": {"a": 5.858, "b": 5.947, "c": 14.876}, "sites": [["Pd", "4a", 0, 0, 0], ["I", "8c", 0.0355, 0.076, 0.3482], ["O", "8c", 0.1178, 0.6764, 0.6054], ["O", "8c", 0.1849, -0.0138, 0.4495], ["O", "8c", 0.2429, 0.7216, 0.2853]], "relaxed_in": "r²SCAN+rVV10", "starting_structure": "a measured one from the Crystallography Open Database"}, "notes_on_the_results": {"notes": ["Band gap in PBEsol-1/2, by VASP, on the structure that r²SCAN+rVV10 gave: 1.35 eV, indirect, from the zone-boundary point k = (0.5, 0.5, 0.5) to a point near k = (0, 0.2, 0). The least direct gap is 1.45 eV, at Γ. Here k is in the reciprocal axes of the conventional cell.", "The radii were scanned on a coarser k-mesh, where plain PBEsol gives a gap of 0.99 eV. Each shell was scanned with the other kept shells corrected. With Pd 4d's potential cut off at 1.66, 1.94 and 2.27 Å, the gap is 1.32, 1.35 and 1.30 eV, against 0.94 without it, so 1.91 Å was taken, at the peak of a curve through those. With O 2p's potential cut off at 0.88, 1.03 and 1.20 Å, the gap is 1.32, 1.35 and 1.31 eV, against 1.17 without it, so 1.02 Å was taken, at the peak of a curve through those.", "With the correction, the projection is 67% Pd d and 30% O p at the valence top, and 58% Pd d, 22% O p and 11% I p at the conduction bottom. Both edges have much Pd d in them. The correction lowers all of a shell's orbitals alike, so the method is unreliable for such a gap.", "Band gap in r²SCAN+rVV10 itself, by our DFT code in the ground state: 1.37 eV, indirect, from the zone-boundary point k = (0.5, 0.5, 0.5) to a point near k = (0, 0.25, 0)."], "on_the_method": {"caveats": ["With the correction, the projection is 67% Pd d and 30% O p at the valence top, and 58% Pd d, 22% O p and 11% I p at the conduction bottom. Both edges have much Pd d in them. The correction lowers all of a shell's orbitals alike, so the method is unreliable for such a gap."]}}, "run_times": {"this_calculation": ["VASP, PBEsol-1/2 ground state and band-edge search, with the coarser runs that choose the correction (36 atoms, 18 k-points): 56 min on 16 vCPUs (Intel Xeon)."]}}